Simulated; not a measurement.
{"formula": "Sn5Te4Se", "space_group": "I4/mmm", "property": "Mössbauer parameters", "of": {"nucleus": "119Sn"}, "method": {"name": "r²SCAN+rVV10", "program": "dft", "known_error": "These runs use's own PAW data, which differ from the ground state's."}, "notes": ["The parameters are for atoms at rest. Velocities are for the γ ray of 23.87 keV. The splitting has the sign of eQVzz, for the excited level's tabulated quadrupole moment Q of −132 mb (Stone, IAEA, INDC(NDS)-0833, 2021). A site's number counts its element's sites in the structure's order.", "The isomer shift is against CaSnO₃ or SnO₂, from the density at the nucleus by a straight line that is fitted to the measured shifts of 27 sites. How well it ranks similar crystals hasn't been tested.", "Spin–orbit coupling is left out, which can move the gradients at and beside Sn and Te. In our tests it moved some heavy elements' by next to nothing, and Bi's in Bi₂Se₃ by over half."], "caution": "The crystal's structure or ground state is in some doubt; see the notes after the results.", "structure": {"cell": {"a": 4.433, "c": 31.322}, "sites": [["Sn", "2a", 0, 0, 0], ["Sn", "4e", 0, 0, 0.2007], ["Sn", "4e", 0, 0, 0.4044], ["Te", "4e", 0, 0, 0.0998], ["Te", "4e", 0, 0, 0.3014], ["Se", "2b", 0, 0, 0.5]], "relaxed_in": "r²SCAN+rVV10", "starting_structure": "a calculated one from the Alexandria database"}, "values": {"sites": {"Sn1": {"isomer_shift_mm_per_s": 3.68, "quadrupole_splitting_mm_per_s": 0.92, "Vzz_1e21_V_per_m2": -11.1, "asymmetry": 0, "Vzz_axis": "along c (towards a neighbouring Te)"}, "Sn2": {"isomer_shift_mm_per_s": 3.48, "quadrupole_splitting_mm_per_s": -0.15, "Vzz_1e21_V_per_m2": 1.78, "asymmetry": 0, "Vzz_axis": "along c (towards a neighbouring Te)"}, "Sn3": {"isomer_shift_mm_per_s": 3.52, "quadrupole_splitting_mm_per_s": -0.3, "Vzz_1e21_V_per_m2": 3.58, "asymmetry": 0, "Vzz_axis": "along c (along its bonds to Se and Te)"}}, "mean_isomer_shift_mm_per_s": 3.53}, "ground_state": {"method": "r²SCAN+rVV10", "program": "dft", "energy_above_hull_meV_per_atom": 24, "magnetic_order": "none"}, "notes_on_the_results": {"notes": ["By Löwdin's projections in the DFT code, Sn1's valence shell holds 1.91 s and 1.77 p electrons, of which the p orbital along the axis of Vzz holds 0.66 electrons, and the two across it 0.55 each on average; Sn2's valence shell holds 1.87 s and 1.99 p electrons, of which the p orbital along the axis of Vzz holds 0.65 electrons, and the two across it 0.67 each on average; Sn3's valence shell holds 1.88 s and 1.94 p electrons, of which the p orbital along the axis of Vzz holds 0.62 electrons, and the two across it 0.66 each on average. These counts move charge from anions to cations, so they compare only between sites with like neighbours, and to about 0.03 electron. In our tests an imbalance of under 0.2 electron followed the gradient poorly. In a few test crystals an s electron was worth about +3.6 mm/s of shift, and a p electron −0.4.", "The remaining notes are on the crystal's structure and ground state.", "The ground state's bands, in r²SCAN+rVV10, touch or overlap only slightly, and that functional can close a real gap."]}, "run_times": {"this_property": ["r²SCAN+rVV10 single point with electric field gradients (10 atoms, 1,323 k-points): 2.7 min on 4 vCPUs (Intel Xeon).", "r²SCAN+rVV10 single point with electric field gradients on a coarser k-mesh as a check (10 atoms, 675 k-points): 40 s on 4 vCPUs (Intel Xeon).", "r²SCAN+rVV10 single point (10 atoms, 144 k-points): 41 s on 4 vCPUs (AMD EPYC).", "Together these used 16 vCPU-minutes."]}}